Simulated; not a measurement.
{"step": "AlH(acac)* → AlH* + acac*", "abbreviations": {"acac": "acetylacetonate, C5H7O2"}, "face": "RuAl(110)", "about": "Part of a network of reactions for the thermal atomic layer deposition of RuAl on itself. The slab was cut from the crystal at rev-vdW-DF2's lattice (a = 2.993 Å), and is 6.3 Å thick, with its lowest 50% of atoms held and Al and Ru outermost. In rev-vdW-DF2 its surface energy is 42% above that of the lowest face that was tried, (100), at chemical potentials midway between those of the film's equilibria with its two neighbouring solids. In rev-vdW-DF2's tests of this slab with Cl, CO and an adatom, a finer k-mesh than the energies' moved an energy of adsorption by up to 0.007 eV (0.4%), a wider cell (where the site was the same) by 0.01 eV (0.6%), and more held layers by 0.05 eV (2.7%), where the percentages are of those energies' mean size. The clean slab has no moment in rev-vdW-DF2, but r²SCAN+rVV10 has a magnetic state that is 1 meV an atom lower, which isn't used.", "method": "Plane-wave PAW DFT in our DFT code. rev-vdW-DF2 made the structures and vibrations, from starts that learned potentials proposed, and r²SCAN+rVV10, optB88-vdW and RPBE are single points on those structures. optB88-vdW is close kin to rev-vdW-DF2, so their agreement shows little, and RPBE has no dispersion, so it binds large fragments too weakly. A star marks what is adsorbed. Each fragment is alone in its cell on a clean face, where a film that grows is crowded and rough. Energies are electronic, with no zero-point energy unless they say so. The slab is Al32Ru32, with its lowest 32 atoms held, in a cell of 1.01 nm² by 25 Å, with a dipole correction. Its k-mesh is 2×2 shifted for structures and 3×3 for energies, which are extrapolated from a Gaussian smearing of 0.2 eV. Each energy had a search for lower electronic states. rev-vdW-DF2's also tested for a magnet, and the other methods have spin only where it found one. Wavenumbers are with the slab held still, so by the reduced mass the stretch of a bond to one of its atoms is too low, by up to about half where that atom is much the lighter. Reactants and products are each at their lowest found, and apart, from runs that aren't among those timed here. Atoms count as bonded within 1.22 times the sum of their covalent radii plus 0.1 Å, and hollows of different stacking aren't told apart.", "search": "The learned potential PET-MAD began 64 scans, and refined the lowest. Another learned potential climbed from 32 copies of the lowest tops. DFT tried 3 of the lowest paths, and a lower one may exist. Moves between sites and conformers are taken to be faster than the step. One calculator jumped between all these structures, which is the likely cause of any warning on its trajectory's energy.", "known_errors": ["Against 15 barriers of small molecules on Ru, Rh, Ir and NiAl, derived from measurements (three are those of functionals that match molecular beams, one of them RPBE), the mean absolute error was 0.41 eV (46% of the mean size) in rev-vdW-DF2, 0.50 (55%) in r²SCAN+rVV10, 0.35 (39%) in optB88-vdW and 0.16 (18%) in RPBE. On average rev-vdW-DF2 put the 7 from the gas 0.56 eV (77%) too low, the 5 splittings on the surface 0.29 eV (31%) too low and the 3 recombinations 0.28 eV (22%) too high. In rev-vdW-DF2, 29 differences between them of over 0.2 eV (0.87 on average) were 58% off, and 86% had the right sign. So rev-vdW-DF2 missed our pass mark (0.2 eV and 25%, with differences under 50% off and 85% right in sign). RPBE met it. Trends between faces are barely tested. No measured case had a halogen, a precursor or a large ligand, or was on Mo or a silicide.", "In all 26 whole reactions that were checked against tabulated enthalpies (of metal halides, carbonyls and RuO₄), all four methods put the way from the gaseous precursor to the film too far uphill, by a mean 1.6 to 1.9 eV a molecule (47% to 57% of the mean size). Their spread doesn't show this error, and how it's shared among the steps is unknown.", "A random 162 steps were searched again on PET-MAD alone, about three times as hard and from another seed. In rev-vdW-DF2 its top was over 0.1 eV lower (about 14% of a typical barrier) in 24, and that much higher in 11. Only 10 of the lower ones were converged saddles that lead to the products, and those were at most 0.5 eV lower.", "As a test of the program alone, VASP made r²SCAN+rVV10 single points on the same structures for 1099 steps of smaller fragments without spin. Its barriers differed from our DFT code's by a mean 0.004 eV (0.6% of their mean size), and by at most 0.03."], "outcome": "The top is a saddle that was converged on DFT's forces, with a negative curvature along its mode. DFT relaxations from its two sides gave the structures before and after it. Those could stop at 0.05 eV/Å, so either may be a shelf and no true minimum. It's the highest point of a path of several stages, not all of which DFT followed. The reactants are still whole on both sides of this saddle, so it only changes how they're bound. A further search went on from there towards the products, and its top lies 0.18 eV lower in rev-vdW-DF2.", "top_above_the_reactants_eV": {"rev-vdW-DF2": 1.51, "r²SCAN+rVV10": 1.64, "optB88-vdW": 1.58, "RPBE": 2.48, "range": "0.97 eV, 54% of their mean size (0.13 eV without RPBE)"}, "reaction_energy_eV": {"rev-vdW-DF2": 0.87, "r²SCAN+rVV10": 0.92, "optB88-vdW": 1.04, "RPBE": 1.96, "range": "1.09 eV, 91% of their mean size (0.17 eV without RPBE)", "signs": "agree"}, "rates": {"about": "By transition-state theory, at kT/h over the highest in free energy of the top and the two sides, with no tunnelling, diffusion or count of equivalent paths. Where two fragments meet, a constant is per site, and is to be multiplied by both coverages. The adsorbate's atoms vibrate harmonically on a rigid slab, with imaginary modes and those under 50 cm⁻¹ raised to that, which understates the entropy of what is loosely bound.", "°C": [200, 300, 400], "forward": {"rev-vdW-DF2_zero_point_change_to_the_top_eV": -0.09, "rev-vdW-DF2_prefactor_over_the_top_at_300_°C_per_s": "2.0e+11", "log10_rate_constant_per_s": {"rev-vdW-DF2": [-3.8, -1.2, 0.7], "r²SCAN+rVV10": [-5.3, -2.4, -0.3], "optB88-vdW": [-4.6, -1.8, 0.2], "RPBE": [-14.2, -9.7, -6.6], "range": [10.4, 8.5, 7.3], "range_without_RPBE": [1.5, 1.2, 1.0]}}, "backward": {"rev-vdW-DF2_zero_point_change_to_the_top_eV": 0.0, "rev-vdW-DF2_prefactor_over_the_top_at_300_°C_per_s": "1.4e+13", "log10_rate_constant_per_s": {"rev-vdW-DF2": [6.4, 7.6, 8.4], "r²SCAN+rVV10": [5.4, 6.8, 7.8], "optB88-vdW": [7.4, 8.5, 9.2], "RPBE": [7.6, 8.6, 9.3], "range": [2.2, 1.8, 1.5], "range_without_RPBE": [2.0, 1.7, 1.4]}}}, "in_rev-vdW-DF2": {"apart": {"AlH(acac)*": "Al to 2 Al and 2 Ru; H to 1 Ru", "AlH*": "Al to 2 Al and 2 Ru; H to 1 Ru", "acac*": "C to 1 Ru (×3); O to 1 Al; O to 1 Al and 1 Ru"}, "along_the_path": {"before": {"eV_against_the_top_on_the_structures_mesh": -0.81, "parting_Al1–O15_Å": 1.92, "bonded": "Al to 2 Al and 1 Ru; C to 1 Ru (×3); O to 1 Al; O to 1 Ru"}, "top": {"eV_against_the_top_on_the_structures_mesh": 0.0, "parting_Al1–O15_Å": 1.89, "bonded": "Al to 2 Al and 1 Ru; C to 1 Ru (×3); O to 1 Al; O to 1 Ru"}, "after": {"eV_against_the_top_on_the_structures_mesh": -0.21, "parting_Al1–O15_Å": 1.95, "bonded": "Al to 2 Al and 1 Ru; C to 1 Ru (×3); O to 2 Al and 1 Ru; O to 1 Al and 1 Ru"}}, "at_the_top": {"bonds_to_the_slab_Å": {"Al1–Ru(s)": [2.46], "Al1–Al(s)": [2.69, 3.03], "C6–Ru(s)": [2.14], "O7–Al(s)": [2.05], "C8–Ru(s)": [2.34], "C10–Ru(s)": [2.12], "O15–Ru(s)": [2.24]}, "own_bonds_Å": {"C2–C6": 1.5, "C6–O7": 1.38, "C6–C8": 1.43, "C8–C10": 1.47, "C10–C11": 1.51, "Al1–O15": 1.89, "C10–O15": 1.38, "Al1–H16": 1.6}, "bader_charge_e": -0.32, "bader_charges_e": {"Al1": 1.95, "C2": 0.04, "C6": 0.44, "O7": -1.25, "C8": -0.13, "C10": 0.45, "C11": 0.03, "O15": -1.28}, "work_function_eV": {"clean": 4.91, "with_it": 4.28}, "d_band_centre_of_the_bonded_atoms_when_clean_eV": -0.83, "largest_move_of_a_slab_atom_Å": 0.14, "wavenumbers_cm-1": "136i 67 92 97 164 177 202 216 225 252 260 277 298 315 367 398 430 442 478 536 563 633 803 814 878 936 991 998 1010 1086 1171 1214 1243 1347 1352 1407 1410 1418 1423 1429 1832 2905 2908 2966 2987 3019 3024 3032", "structure_Å": "Al1 0.00 0.00 2.18; C2 -4.17 -1.70 3.08; H3 -3.60 -1.76 4.03; H4 -4.25 -2.71 2.65; H5 -5.18 -1.33 3.30; C6 -3.46 -0.76 2.14; O7 -2.28 -1.22 1.60; C8 -3.67 0.65 2.16; H9 -4.60 0.96 2.66; C10 -2.64 1.70 2.16; C11 -2.83 2.86 3.12; H12 -2.09 3.64 2.92; H13 -3.84 3.29 3.02; H14 -2.70 2.50 4.15; O15 -1.32 1.34 2.00; H16 0.07 -0.34 3.74; Al(s) 0.37 2.02 -0.05; Al(s) -1.37 -0.50 -0.09; Ru(s) 1.16 -0.41 0.05; Ru(s) -4.00 -0.39 0.10; Ru(s) -2.27 2.05 0.10"}}, "run_times": ["a search for a fragment's poses with the learned potential PET-MAD (80 atoms): 846 s on 16 vCPUs (Intel Xeon).", "a search for a step's saddles with the learned potential PET-MAD, 2 runs (80 atoms): 491 to 3,026 s each on 16 vCPUs (AMD EPYC, Intel Xeon).", "rev-vdW-DF2 search for a saddle and its ends in our DFT code, with the learned potential PET-MAD choosing the steps, 3 runs (80 atoms): 278 to 1,611 s each on 16 vCPUs (AMD EPYC).", "rev-vdW-DF2 relaxation of a slab in our DFT code (64 atoms): 22 s on 16 vCPUs (AMD EPYC).", "rev-vdW-DF2 single point on a slab in our DFT code, with a search for lower electronic states, 3 runs (64 to 80 atoms): 15 to 615 s each on 16 vCPUs (AMD EPYC, Intel Xeon).", "r²SCAN+rVV10 single point on a slab in our DFT code, with a search for lower electronic states, 2 runs (64 to 80 atoms): 128 to 202 s each on 16 vCPUs (AMD EPYC, Intel Xeon).", "optB88-vdW single point on a slab in our DFT code, with a search for lower electronic states, 2 runs (64 to 80 atoms): 29 to 64 s each on 16 vCPUs (AMD EPYC, Intel Xeon).", "RPBE single point on a slab in our DFT code, with a search for lower electronic states, 2 runs (64 to 80 atoms): 24 to 36 s each on 16 vCPUs (AMD EPYC).", "searches for saddles and their ends with a learned potential, and not DFT (80 atoms): 13 s on one shared H100.", "rev-vdW-DF2 force constants of an adsorbate by finite differences in our DFT code, 3 runs (80 atoms): 344 to 1,148 s each on 16 vCPUs (AMD EPYC, Intel Xeon)."]}